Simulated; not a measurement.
{"film": "amorphous In–Ga oxide (In:Ga = 2:1)", "defect": "an oxygen vacancy", "method": "Plane-wave PAW DFT in VASP 6.6.1, with the potentials In_d, Ga_d_GW, Zn, O and H, at 450 eV, in a periodic amorphous cell of about 72 metal atoms, made self-consistent at the one k-point (¼, ¼, ¼). Each run begins with a rough one in PBEsol, which in a charged cell gives a BRMIX warning, as it starts from neutral atoms. Every run is a single point at a structure that r²SCAN relaxed in our DFT code, in a cell that a learned potential had quenched. A defect's structure is a minimum from a search about one site. It needn't be the lowest there, nor its charge the stable one. The cell has one defect for about 100 O, and a uniform background cancels any charge. Its O are matched to the perfect film's by the least movement, which also names any vacant site, and a distance from the defect is from the nearest of that site and its H. The O K edge is the absorption of X-rays by one O's 1s electron, in the dipole approximation, as the mean of three polarisations. The cell is made self-consistent, without spin, with a whole 1s electron or half of one taken from that O and from the cell, in the meta-GGA r²SCAN or LAK. With that density held, the empty levels are found at four special k-points. A line's energy is its level, plus the cost in total energy of the whole hole in the same functional, plus one constant for each method, which puts crystalline ZnO's highest peak at 537.6 eV, the median of seven published spectra, which span 1.1 eV. Lines are Gaussians, 1 eV wide at half height, and there are no vibrations or excitations of a second electron. Everything is for 528 to 548 eV. The edge is where the cross-section first reaches 0.25 Mb, the mean energy is weighted by it, and a peak is a maximum that stands out by 3% of the highest. An initial-state shift is the depth of r²SCAN's 1s level with no hole, less the mean in the perfect cell. For that, the levels of the half of the atoms that lie furthest from the defect are aligned with the perfect cell's. The O is the hydroxyl's, or at a vacancy the one within 4 Å whose level the vacancy changes most, up or down. It's compared with the O at the same site of the perfect film. A film's spectrum would be the mean over all its O. The initial-state shifts aren't corrected for the charged defect's periodic images or background. In, Ga and Zn count as bonded to O within 2.65, 2.35 and 2.5 Å, and to H within 2.45, 2.2 and 2.25, and H to O within 1.3.", "film's_making": "The film is modelled by 8 cubic, periodic and stoichiometric cells of 180 atoms, with no surface and no hydrogen of their own. A learned potential cooled each from a melt, at 10 K/ps from 1,900 to 700 K, at no pressure. r²SCAN relaxed the cells to zero pressure, though a cube keeps a shear stress of about 1 GPa, and aged them: it put a vacancy (neutral, and +2) or a proton at each O, or a hydride beside each metal atom, relaxed, undid that and relaxed again, and kept any form that was over 0.04 eV lower with no O–O or metal–metal bond. A wider search can still find lower ones. A sputtered or ALD film isn't made so, and its structure may differ.", "known_errors": "At three sites in r²SCAN with a whole hole, a 3×3×3 mesh in place of the four k-points changed the cross-section by 1% on average, and moved the edge and peaks by at most 0.1 eV, though a faint peak can come or go. No larger cell was tried, and no second code has repeated a spectrum.", "lab_check": "Six measured peaks of crystalline β-Ga₂O₃, In₂O₃ and Mg(OH)₂ were compared with our nearest ones. On the scale that we had fixed beforehand, from the highest peaks of ZnO and MgO, r²SCAN's with a whole hole were 1.0 eV off on average, or 30% of the peaks' spacing, which misses our bar of 15%. That matched different peaks of MgO, so after seeing the spectra we set the scale here on ZnO alone. On it the miss is 0.5 eV (15%) with a whole hole in either functional, which is no fresh test. Half a hole does as well on the oxides, but gives no separate first peak in the hydroxide. The heights weren't checked, and we found no measured spectrum of a film like these or of a defect.", "series": "O K edges: oxygen vacancies in amorphous In–Ga oxide (In:Ga = 2:1)", "cell": {"name": "cell 6, site 115", "atoms_with_no_defect": "In48 Ga24 O108", "side_Å": 13.28, "film's_density_g/cm³": 6.44}, "charge": "+2", "metals_about_the_vacant_site_in_the_perfect_film": "In3Ga", "atoms_within_4_Å_of_the_defect_or_described_below,_by_their_numbers_in_this_cell,_xyz_in_Å": "the vacant site: 0.00 0.00 0.00; O 75: -1.12 0.68 -1.26; In 40: -1.19 1.90 0.37; Ga 58: -1.33 -1.98 0.41; O 145: 0.35 -2.46 -0.34; In 46: 0.56 0.46 -2.41; O 105: 0.41 2.31 1.52; O 72: 1.88 1.61 -1.32; O 99: -0.36 -1.97 1.96; O 85: -2.77 -0.75 0.39; In 30: 2.45 1.63 1.18; Ga 70: 1.10 -3.08 1.29; O 140: 3.53 0.19 0.32; O 89: 1.02 -1.40 -3.13; In 25: -3.01 0.19 -2.07; O 137: -1.10 0.82 3.62; O 95: -2.78 2.11 1.72; O 97: 2.59 -2.17 1.95; In 34: -0.78 -1.14 3.75", "about_this_form": ["A wider search in r²SCAN has since found a lower form at this site and charge."], "O": "atom 75", "is": "the most changed O within 4 Å", "neighbours_(and_how_many_O_each_metal_has)": "In at 2.03 Å (4 O), In at 2.04 Å (4 O), In at 2.12 Å (6 O)", "from_the_defect_Å": 1.82, "in_the_perfect_film": "In at 2.07 Å (5 O), In at 2.08 Å (5 O), In at 2.11 Å (6 O)", "moved_from_there_Å": 1.0, "initial-state_shift_in_r²SCAN_eV": 0.66, "of_which_the_change_from_the_perfect_film_eV": 0.77, "absorption_in_the_perfect_film": {"cross-section_in_Mb_at_every_0.5_eV_from_528_eV": {"r²SCAN, whole hole": "0.00 0.00 0.00 0.00 0.02 0.07 0.15 0.32 0.63 1.01 1.27 1.06 0.59 0.47 0.53 0.47 0.42 0.48 0.57 0.61 0.64 0.67 0.63 0.58 0.55 0.53 0.46 0.41 0.37 0.38 0.40 0.42 0.43 0.44 0.42 0.37 0.33 0.40 0.46 0.44 0.41", "r²SCAN, half a hole": "0.00 0.00 0.00 0.01 0.05 0.11 0.21 0.38 0.62 0.97 1.34 1.17 0.77 0.69 0.67 0.54 0.51 0.60 0.65 0.69 0.76 0.78 0.73 0.71 0.70 0.65 0.57 0.49 0.46 0.47 0.49 0.50 0.51 0.49 0.43 0.37 0.42 0.50 0.52 0.51 0.46", "LAK, whole hole": "0.00 0.00 0.00 0.00 0.03 0.08 0.16 0.33 0.63 1.00 1.23 1.02 0.58 0.49 0.52 0.45 0.41 0.47 0.54 0.58 0.62 0.64 0.59 0.55 0.53 0.50 0.44 0.40 0.37 0.37 0.39 0.41 0.43 0.44 0.42 0.37 0.33 0.40 0.45 0.43 0.39"}, "peaks_in_eV_(and_Mb)": {"r²SCAN, whole hole": "533.0 (1.27), 535.0 (0.53), 538.4 (0.67), 544.4 (0.44), 547.1 (0.46)", "r²SCAN, half a hole": "533.1 (1.36), 538.3 (0.78), 543.9 (0.51), 546.9 (0.52)", "LAK, whole hole": "533.0 (1.24), 534.9 (0.53), 538.3 (0.64), 544.4 (0.44), 547.0 (0.45)"}, "edge_eV": {"r²SCAN, whole hole": 531.33, "r²SCAN, half a hole": 531.15, "LAK, whole hole": 531.31}, "mean_energy_eV": {"r²SCAN, whole hole": 538.49, "r²SCAN, half a hole": 538.54, "LAK, whole hole": 538.47}}, "absorption_with_the_defect": {"cross-section_in_Mb_at_every_0.5_eV_from_528_eV": {"r²SCAN, whole hole": "0.00 0.00 0.00 0.00 0.00 0.03 0.09 0.19 0.48 0.93 1.15 1.11 0.95 0.68 0.55 0.54 0.56 0.62 0.66 0.69 0.65 0.56 0.51 0.47 0.42 0.36 0.32 0.33 0.35 0.38 0.40 0.40 0.37 0.37 0.40 0.41 0.41 0.40 0.40 0.42 0.47", "r²SCAN, half a hole": "0.00 0.00 0.00 0.00 0.01 0.04 0.11 0.24 0.49 0.83 1.08 1.21 1.10 0.85 0.71 0.64 0.68 0.74 0.85 0.90 0.79 0.70 0.68 0.62 0.52 0.43 0.41 0.41 0.41 0.43 0.45 0.44 0.41 0.44 0.47 0.47 0.46 0.43 0.42 0.47 0.52", "LAK, whole hole": "0.00 0.00 0.00 0.00 0.01 0.04 0.10 0.22 0.55 1.00 1.16 1.08 0.89 0.65 0.53 0.52 0.54 0.59 0.63 0.65 0.61 0.53 0.48 0.44 0.39 0.34 0.31 0.33 0.35 0.37 0.38 0.39 0.37 0.36 0.39 0.41 0.41 0.41 0.40 0.42 0.47"}, "peaks_in_eV_(and_Mb)": {"r²SCAN, whole hole": "533.1 (1.15), 537.5 (0.69), 543.3 (0.40)", "r²SCAN, half a hole": "533.5 (1.21), 537.4 (0.91), 543.1 (0.46), 545.2 (0.47)", "LAK, whole hole": "533.0 (1.16), 537.5 (0.65)"}, "edge_eV": {"r²SCAN, whole hole": 531.64, "r²SCAN, half a hole": 531.53, "LAK, whole hole": 531.58}, "mean_energy_eV": {"r²SCAN, whole hole": 538.39, "r²SCAN, half a hole": 538.46, "LAK, whole hole": 538.33}}, "change_from_the_perfect_film_eV": {"edge": {"r²SCAN, whole hole": 0.31, "r²SCAN, half a hole": 0.37, "LAK, whole hole": 0.27}, "mean energy": {"r²SCAN, whole hole": -0.1, "r²SCAN, half a hole": -0.08, "LAK, whole hole": -0.14}}, "run_times": ["r²SCAN ground state, with core levels and field gradients, in VASP, 2 runs (179 to 180 atoms): 545 to 598 s each on 16 vCPUs (AMD EPYC, Intel Xeon).", "r²SCAN single point with a core hole, and its absorption at that density, in VASP, 2 runs (179 to 180 atoms): 1,936 to 1,942 s each on 16 vCPUs (AMD EPYC, Intel Xeon).", "r²SCAN single point with half a core hole, and its absorption at that density, in VASP, 2 runs (179 to 180 atoms): 2,058 to 2,436 s each on 16 vCPUs (Intel Xeon).", "LAK single point with a core hole, and its absorption at that density, in VASP, 2 runs (179 to 180 atoms): 2,448 to 2,661 s each on 16 vCPUs (AMD EPYC, Intel Xeon).", "LAK ground state, with core levels and field gradients, in VASP, 2 runs (179 to 180 atoms): 768 to 870 s each on 16 vCPUs (AMD EPYC)."]}